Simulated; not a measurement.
{"formula": "BaMnAsF", "space_group": "P4/nmm", "property": "vacancy", "of": {"defect": "Mn vacancy", "charge": 0}, "method": {"name": "r²SCAN supercell, relaxed in a fixed cell", "program": "dft", "known_error": "In 25 pure metals the vacancy's energy was 0.3 eV from the measured one on average and up to 1.1 eV off, and five vacancies other than O's in compounds with a gap were 0.2 to 1.1 eV too low; no alloy or metallic compound was checked, and of magnetic compounds only two oxides, whose O vacancies were 0.3 and 0.9 eV too high."}, "notes": ["It is in an antiferromagnetic supercell of 64 atoms that repeats every 12.1 Å.", "In the compound the chemical potential of Mn is at most its element's, and wherever it is lower, the vacancy costs less by as much.", "Only the neutral defect was calculated, though in a crystal with a gap a charged one may cost less.", "The remaining notes are on the crystal's structure and ground state.", "r²SCAN can choose the wrong magnetic order, or give one to a crystal that really has none."], "caution": "The crystal's structure or ground state is in some doubt; see the notes after the results.", "values": {"formation_energy_with_its_atom_put_in_its_element_eV": 2.57, "the_same_with_no_atom_moved_eV": 2.69, "element_as": "antiferromagnetic δ-Mn (space group Im-3m, lower in r²SCAN than its usual form)", "change_of_net_moment_muB": 3.0}, "structure": {"origin_choice": 2, "cell": {"a": 4.266, "c": 9.606}, "sites": [["Ba", "2c", 0.25, 0.25, 0.3391], ["Mn", "2a", 0.75, 0.25, 0], ["As", "2c", 0.25, 0.25, 0.8492], ["F", "2b", 0.75, 0.25, 0.5]], "relaxed_in": "r²SCAN", "starting_structure": "a calculated one from the Open Quantum Materials Database"}, "ground_state": {"method": "r²SCAN", "program": "dft", "energy_above_hull_meV_per_atom": 0, "magnetic_order": "antiferromagnetic"}, "notes_on_the_results": {"notes": ["Relaxing moves the nearest atoms: 4 As by 0.03 Å inwards; 4 Mn by 0.02 Å inwards.", "The crystal's gap in r²SCAN is 1.30 eV, and the vacancy leaves 2.0 empty states about 0.2 eV above the valence band.", "A learned potential (PET-OMat) gave DFT its first guess. It finds the crystal itself ready to distort, which may be its own error, so it didn't look for other minima, and one may be lower. Three further starting structures for DFT had a new bond between two of the vacancy's anions, or one anion moved into the empty site. Those gave no clearly lower form.", "The remaining notes are on the crystal's structure and ground state.", "Without a U, the gap in r²SCAN of a compound with moments on an open d shell can be several times too narrow."]}, "run_times": {"this_property": ["The learned potential PET-OMat, relaxations of a supercell with a vacancy (63 atoms, 1 defect position): 52 s on 16 vCPUs (Intel Xeon).", "r²SCAN relaxation in a fixed cell, 5 runs (9 k-points, spin-polarised): from 48 s (64 atoms, 4 steps) to 3.8 min (63 atoms, 15 steps) on 16 vCPUs (AMD EPYC), summing to 9.4 min.", "r²SCAN single point, 6 runs (63 atoms, spin-polarised): from 31 s to 63 s (both of those: 9 k-points) on 16 vCPUs (AMD EPYC), summing to 4.5 min.", "r²SCAN single point, 2 runs (8 atoms, spin-polarised): 13 s (72 k-points) and 16 s (128 k-points) on 4 vCPUs (AMD EPYC).", "Together these used 4.0 vCPU-hours.", "Its runs, timed or not, include those on the perfect crystal, but not any shared ones behind its element's energy."]}}